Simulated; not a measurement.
{"formula": "CuGaTe2", "space_group": "I-42d", "property": "the elastic constants, and the bulk, shear and Young's moduli", "method": {"name": "small strains, starting from the crystal as relaxed in optB86b-vdW", "program": "VASP 6.6.1", "run_in": "optB86b-vdW", "as_run": ["VASP strained the relaxed crystal, in optB86b-vdW."], "in_general": "The cell is strained slightly along each independent direction, its atoms are relaxed, and the elastic constants are read from the stresses, in the ground state's own method and magnetic order. The moduli are Hill's means for a dense polycrystal at 0 K. They say how a perfect crystal gives at first, and nothing of when it yields or breaks. Our DFT code, VASP or ABINIT gives the forces and stresses, and our own scripts fit the constants to them. Outside our DFT code they also relax the atoms, and they correct VASP's stress for its cutoff."}, "notes": ["VASP strained the relaxed crystal, in optB86b-vdW."], "values": {"bulk_modulus_in_GPa": 51, "shear_modulus_in_GPa": 24, "Young's_modulus_in_GPa": 63}, "structure": {"cell": {"a": 6.05, "c": 12.078}, "sites": [["Cu", "4a", 0, 0, 0], ["Ga", "4b", 0, 0, 0.5], ["Te", "8d", 0.2363, 0.25, 0.125]], "relaxed_in": "optB86b-vdW", "starting_structure": "a calculated one from the Materials Project"}, "notes_on_the_results": {"notes": ["Elastic constants in GPa (atoms relaxed under strains of about 1%, x along a and y in the plane of a and b): C₁₁ = 72.1, C₁₂ = 41.4, C₁₃ = 40.8, C₃₃ = 71.1, C₄₄ = 32.6, C₆₆ = 33.4.", "A polycrystal, by Hill's mean: bulk modulus 51.3 GPa, shear modulus 24.2 GPa, Young's modulus 62.8 GPa, Poisson's ratio 0.30."]}, "run_times": {"this_calculation": ["The learned potential PET-OMat, finite-difference Hessian to precondition DFT's relaxation, 4 runs (8 atoms): 8 to 11 s each on 4 vCPUs (Intel Xeon), summing to 38 s.", "VASP, optB86b-vdW relaxation in a fixed cell for the elastic constants, 4 runs (8 atoms, 11×11×11 k-mesh): from 6.5 min (2 steps) to 22 min (3 steps) on 16 vCPUs, summing to 52 min.", "Together these used 14 vCPU-hours."]}}